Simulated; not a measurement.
{"formula": "CoO", "space_group": "Fm-3m", "property": "sound speeds, the Debye temperature, and rough estimates of the thermal conductivity", "method": {"name": "Christoffel's equation for sound, starting from the crystal as relaxed in vdW-DF2", "program": "VASP 6.6.1", "in_general": "The elastic constants, from strained cells in the ground state's own method, give the speeds and the Debye temperature. Cahill's model gives the conductivity of a glass, and Slack's formula a rough one for the crystal, with no scattering calculated and the anharmonicity guessed from Poisson's ratio. In our test on 51 measured crystals, with r²SCAN's elastic constants, Slack's was typically off by a factor of 2.6, either way. The ground state's own program gives the stresses. Our own scripts fit the elastic constants to them, and apply the published formulas."}, "structure": {"cell": {"a": 4.358}, "sites": [["Co", "4a", 0, 0, 0], ["O", "4b", 0.5, 0.5, 0.5]], "relaxed_in": "vdW-DF2", "starting_structure": "a measured one from the Crystallography Open Database"}, "values": {"longitudinal_sound_speed_of_a_polycrystal_in_km/s": null, "shear_sound_speed_of_a_polycrystal_in_km/s": null, "Debye_mean_of_the_sound_speeds_in_km/s": null, "highest_sound_speed_in_any_direction_in_km/s": null, "lowest_sound_speed_in_any_direction_in_km/s": null, "acoustic_impedance_of_a_polycrystal_in_MRayl": null, "Debye_temperature_from_the_elastic_constants_in_K": null, "least_lattice_thermal_conductivity_at_300_K_by_Cahill's_model_in_W/(m_K)": null, "lattice_thermal_conductivity_at_300_K_by_Slack's_formula_in_W/(m_K)": null}, "notes_on_the_results": {"notes": ["Sound, from the elastic constants by VASP's vdW-DF2: not settled. The energy jumps in a strained cell, as it does where the electrons end in another state, so the stresses give no reliable elastic constants."]}, "run_times": {"this_calculation": ["The learned potential PET-OMat, finite-difference Hessian to precondition DFT's relaxation, 5 runs (4 atoms): 1 s each on 4 vCPUs, summing to 5 s.", "VASP, vdW-DF2 relaxation in a fixed cell for the elastic constants, 5 runs (4 atoms, 24×24×24 k-mesh, spin-polarised, 1 step): 18 min to 3.2 h each on 16 vCPUs, summing to 12 h.", "Together these used 187 vCPU-hours."]}}